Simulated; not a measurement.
{"formula": "NaMn2Se3", "space_group": "P-3m1", "property": "relaxed structure and formation energy", "method": {"name": "r²SCAN", "program": "dft", "known_error": "On magnetic metals in our tests, it missed measured formation enthalpies by 0.08 eV per atom and volumes by 2% on average. Its competing phases and elements may have used any of our builds. Put on one zero, their energies agreed within 0.13 meV per atom in nine of ten, but about one magnetic run in fifty ended in another state."}, "notes": ["A learned potential took the relaxation's first steps, and DFT finished it. No distortion of lower symmetry was looked for, except any that an order of spins or orbitals brings, so the crystal may be unstable against one.", "The hull is built from a list of measured and predicted phases of these elements, in the same method. Most of those were relaxed by a learned potential and then loosely by DFT, which in a few left the potential's cell as it was.", "In our tests the cohesive energies of 22 transition metals missed by 0.4 eV per atom on average, and a compound carries its elements' errors in proportion.", "The states at the Fermi level are averaged over about 0.1 eV.", "A label such as Se1 counts that element's sites, in the structure's order.", "Our list of phases has no other structure of this formula, so none was compared.", "Without a U, r²SCAN can turn an insulating sulfide or selenide with moments into a metal, as r²SCAN did GaV₄S₈ in our tests, though most such metals had no gap in HSE06 either.", "r²SCAN can give a metal moments that are too large, or that the real one lacks, and can choose the wrong order.", "r²SCAN's large moments on Mn made several metals' volumes over 5% too large in our tests."], "caution": "Some of these results are doubtful; see the notes after them.", "structure": {"cell": {"a": 3.813, "c": 9.947}, "sites": [["Na", "1a", 0, 0, 0], ["Mn", "2d", "1/3", "2/3", 0.3345], ["Se", "1b", 0, 0, 0.5], ["Se", "2d", "1/3", "2/3", 0.7994]], "relaxed_in": "r²SCAN", "before_relaxation": {"source": "a guess, made by putting other elements into another crystal's structure, and relaxing or resizing it with learned potentials", "space_group": "P-3m1", "cell": {"a": 3.827, "c": 9.99}, "sites": [["Na", "1a", 0, 0, 0], ["Mn", "2d", "1/3", "2/3", 0.3348], ["Se", "1b", 0, 0, 0.5], ["Se", "2d", "1/3", "2/3", 0.8]]}}, "values": {"formation_energy_eV_per_atom": -0.992, "energy_above_hull_meV_per_atom": 0, "cohesive_energy_eV_per_atom": 3.51, "band_gap_eV": 0.0, "states_at_fermi_level_per_eV_per_atom": 0.27, "unenhanced_sommerfeld_coefficient_mJ_per_K2_per_mol_of_atoms": 0.64, "density_g_per_cm3": 4.9, "volume_Å3_per_atom": 20.87, "magnetic_order": "antiferromagnetic", "kind_of_order_is_decided_in_this_method": false, "net_moment_μB_per_formula_unit": 0.0, "dimensions_of_bonding": 3, "is_polar": false, "nearest_neighbours_Å": {"Mn–Se": 2.57, "Na–Se": 2.97}, "neighbours": {"Na": "6 Se at 2.97 Å [NaSe₆ octahedron, angles 80 to 100°]", "Mn": "6 Se (3 at 2.57 and 3 at 2.75 Å) [MnSe₆ octahedron, angles 88 to 96°]", "Se1": "6 Mn at 2.75 Å", "Se2": "3 Mn at 2.57 Å and 3 Na at 2.97 Å"}, "shortest_distances_of_other_pairs_Å": {"Na–Na": 3.81, "Mn–Mn": 3.81, "Na–Mn": 3.99}, "lowest_mixture_of_other_formulas": [{"formula": "Na2Mn2Se3", "space_group": "C2/c", "share_of_atoms": 0.583, "formation_energy_eV_per_atom": -1.138, "structure_is_from": "the Materials Project"}, {"formula": "MnSe2", "space_group": "P-3m1", "share_of_atoms": 0.25, "formation_energy_eV_per_atom": -0.675, "structure_is_by_analogy": true}, {"formula": "MnSe", "space_group": "F-43m", "share_of_atoms": 0.167, "formation_energy_eV_per_atom": -0.94, "structure_is_from": "the Materials Project"}], "energy_above_that_mixture_meV_per_atom": -3}, "notes_on_the_results": {"notes": ["Through its 6 Se, Na shares edges with 6 Na and 6 Mn, and corners with 6 Mn. Through its 6 Se, Mn shares edges with 3 Na and 9 Mn, and corners with 3 Na and 3 Mn (Mn–Se–Mn 180°).", "The formation energy is relative to bcc Na, antiferromagnetic δ-Mn (lower in r²SCAN than its usual form) and trigonal Se.", "The MnSe₂ in the mixture lies 46 meV per atom below a measured form, which is in space group Pa-3 (COD 1010097).", "The MnSe in the mixture lies 40 meV per atom below its usual form, which is in space group Fm-3m (COD 1541251).", "The relaxed crystal is itself among the listed phases, one built by analogy with a form of NaLa₂Se₃.", "The magnetic order is undecided, since the lowest states are too close to rank with confidence.", "In its magnetic order, a distortion strains the crystal by up to 0.7% and shifts atoms by up to 0.02 Å, which is averaged out in the structure that is given. Before that averaging, Mn has 6 Se at 2.55 to 2.76 Å.", "It has no gap, as the valence and conduction bands overlap, by at least 0.57 eV."]}, "run_times": {"relaxation_and_ground_state": ["The learned potential PET-OMat, first guess at the structure, which DFT may not use (6 atoms): 9 s on 4 vCPUs (AMD EPYC).", "r²SCAN single point, 8 runs (spin-polarised): from 7 s (6 atoms, 72 k-points) to 39 s (6 atoms, 960 k-points) on 4 vCPUs (Intel Xeon), summing to 2.9 min.", "r²SCAN single point, 8 runs (spin-polarised): from 9 s (12 atoms, 200 k-points, light settings) to 29 s (24 atoms, 144 k-points, light settings) on 16 vCPUs (Intel Xeon), summing to 2.4 min.", "r²SCAN relaxation, 3 runs (spin-polarised): from 13 s (6 atoms, 400 k-points, 5 steps) to 68 s (24 atoms, 90 k-points, 10 steps) on 16 vCPUs (Intel Xeon), summing to 1.7 min.", "r²SCAN single point with band energies, 3 runs (12 atoms, 480 k-points, spin-polarised): from 15 s (bands at 30 k-points) to 47 s (bands at 253 k-points) on 16 vCPUs, summing to 88 s.", "Together these used 1.7 vCPU-hours."]}}